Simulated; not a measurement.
{"material": "BiBrTe on In₂Se₃-tet", "family": "stacked monolayers of unlike semiconductors", "design": {"first": "In2Se3-tet", "second": "BiBrTe"}, "what": "The band offsets of one monolayer on another. The barrier for an electron is the second sheet's conduction edge less the first's, and for a hole the first's valence edge less the second's. Where a sheet's two faces are of different elements, the one named last faces the other sheet. A polar sheet's free structure may be given either way up. No sheet's stability was tested. Structures are Cartesian, in Å.", "method": "The programs are VASP 6.6.1 (our patched build r9) and our DFT code, both without spin polarisation. Each free sheet is relaxed in r²SCAN+rVV10 in VASP, within its structure type, after a rough relaxation in PBEsol. Its band edges against the vacuum are from HSE06 in VASP, plus a shift by spin–orbit coupling. Its r²SCAN edges, which are given for comparison, are also VASP's, without the coupling. For In₂Se₃-tet, the spin–orbit shift is from r²SCAN in VASP. The rise in the vacuum level across In₂Se₃-tet is from HSE06 in VASP, without the coupling. For BiBrTe, the spin–orbit shift is the difference between HSE06's bands with and without the coupling, in our DFT code. That sheet's bands are then interpolated onto a finer k-mesh, with the help of r²SCAN's bands with the coupling, also from our DFT code. The rise in the vacuum level across BiBrTe is from HSE06 in VASP, plus what the coupling adds to it in our DFT code's HSE06. A slightly strained common cell gives the spacing, the binding and the dipole that joining makes, which is added to the offsets. The stack is relaxed in r²SCAN+rVV10 in VASP, with no dipole correction, and then in our DFT code, with a dipole correction, to forces of 0.03 eV/Å. Its binding and dipole are from single points in r²SCAN+rVV10 in our DFT code, with a dipole correction and without spin–orbit coupling. The common cell stands for a twisted or incommensurate stack, on which the spacing and binding depend. The sheets' mixing of states and screening of each other are left out, as are excitons, and an alloy is one ordered cell. The check against measurements used only VASP, with spin–orbit shifts from r²SCAN, so the steps in our DFT code are untested against measurement.", "check_against_measurements": {"summary": "No barrier for electrons was scored against a measurement in this family. Five between dichalcogenides of Mo, W or Pt were missed by 0.07 eV on average (Baranowski 2017, Li 2021, Catanzaro 2023, Zhao 2024, Zhang 2025). The one that was found for another sheet, from MoS₂ into BN, is converted from two measurements for holes that disagree (Xing 2020, Huberich 2026), and the calculation is 1.3 eV under their mean. The barrier for holes failed its check, mostly through doubtful measurements that it missed by up to 2.8 eV, as from WSe₂ into SnS₂ (Zribi 2019). It was 0.4 to 0.5 eV too small into BN from three dichalcogenides (Ulstrup 2019, Sushko 2020, Magorrian 2022), and 0.4 too large from MoSe₂ into PbI₂ (Xiao 2020). From WS₂ into GaS it is 0.97 eV, against 0.58 for stoichiometric GaS and 0.92 for a sulphur-poor film (Lu 2021). The least change below is a guess from those misses. No binding energy was checked.", "properties": {"barrier for electrons": {"bar": "unchecked", "least_change_taken_as_resolved": "0.6 eV"}}, "failed": {"barrier for holes": "an error in a change of 1.12 eV, against a bar of 0.35 and 1.07 for predicting no change, mostly through three doubtful measurements among nine"}}, "caution": "Some of these results are doubtful; see the notes after them.", "first": {"name": "In2Se3-tet", "formula": "In2Se3", "structure_type": "the polar α form, whose octahedral In is nearer the other sheet for oct, and whose tetrahedral In for tet", "edges_against_the_facing_vacuum_eV": {"r2SCAN": {"valence": -5.31, "conduction": -4.104}, "HSE06": {"valence": -5.556, "conduction": -3.999}, "HSE06_with_spin_orbit_shift": {"valence": -5.501, "conduction": -3.997}}, "edges_in_this_cell's_zone": ["Γ", "Γ"], "gap_eV": 1.504, "least_direct_gap_eV": 1.504, "vacuum_rise_from_far_to_facing_side_eV": -1.433, "before_relaxing": {"symbols": ["Se", "In", "Se", "In", "Se"], "cell": [[4.0348, 0.0, 0.0], [-2.0174, 3.494239, 0.0], [0.0, 0.0, 20.217328]], "positions": [[0.0, 0.0, 7.0], [0.0, 2.329493, 8.199109], [0.0, 2.329493, 10.819109], [2.0174, 1.164746, 12.018218], [0.0, 0.0, 13.217328]]}, "relaxed": {"symbols": ["Se", "In", "Se", "In", "Se"], "cell": [[4.032916, 0.0, 0.0], [-2.016458, 3.492607, 0.0], [0.0, 0.0, 20.744168]], "positions": [[0.0, 0.0, 7.0], [-0.0, 2.328405, 8.237844], [-0.0, 2.328405, 10.748834], [2.016458, 1.164202, 12.42927], [0.0, 0.0, 13.744168]]}}, "second": {"name": "BiBrTe", "formula": "BiTeBr", "structure_type": "octahedra, like CdI₂", "edges_against_the_facing_vacuum_eV": {"r2SCAN": {"valence": -5.971, "conduction": -3.974}, "HSE06": {"valence": -6.179, "conduction": -3.907}, "HSE06_with_spin_orbit_shift": {"valence": -5.849, "conduction": -4.624}}, "edges_in_this_cell's_zone": ["0.24 Å⁻¹ from Γ", "Γ"], "gap_eV": 1.226, "least_direct_gap_eV": 1.325, "vacuum_rise_from_far_to_facing_side_eV": -1.069, "before_relaxing": {"symbols": ["Br", "Bi", "Te"], "cell": [[4.0326, 0.0, 0.0], [-2.0163, 3.492334, 0.0], [0.0, 0.0, 17.483081]], "positions": [[0.0, 2.328223, 7.0], [0.0, 0.0, 8.591157], [2.0163, 1.164111, 10.483081]]}, "relaxed": {"symbols": ["Br", "Bi", "Te"], "cell": [[4.280194, 0.0, 0.0], [-2.140097, 3.706757, 0.0], [0.0, 0.0, 17.579722]], "positions": [[-0.0, 2.471171, 7.0], [-0.0, 0.0, 8.828595], [2.140097, 1.235586, 10.579722]]}}, "alignment": "type II, with electrons in BiBrTe and holes in In₂Se₃-tet, 0.86 eV apart", "barriers_from_first_into_second_eV": {"electron": -0.646, "hole": 0.367}, "stack": {"principal_strains": [[0.0099, 0.0099], [-0.0096, -0.0096]], "spacing_A": 3.55, "rigid_binding_meV_per_A2": 11.9, "rise_of_second_sheet_by_the_dipole_eV": -0.019, "before_relaxing": {"symbols": ["Se", "In", "Se", "In", "Se", "Se", "In", "Se", "In", "Se", "Se", "In", "Se", "In", "Se", "Se", "In", "Se", "In", "Se", "Se", "In", "Se", "In", "Se", "Se", "In", "Se", "In", "Se", "Se", "In", "Se", "In", "Se", "Se", "In", "Se", "In", "Se", "Se", "In", "Se", "In", "Se", "Se", "In", "Se", "In", "Se", "Se", "In", "Se", "In", "Se", "Se", "In", "Se", "In", "Se", "Se", "In", "Se", "In", "Se", "Br", "Bi", "Te", "Br", "Bi", "Te", "Br", "Bi", "Te", "Br", "Bi", "Te", "Br", "Bi", "Te", "Br", "Bi", "Te", "Br", "Bi", "Te", "Br", "Bi", "Te", "Br", "Bi", "Te", "Br", "Bi", "Te", "Br", "Bi", "Te", "Br", "Bi", "Te"], "cell": [[14.684653, 0.0, 0.0], [-7.342325, 12.717282, 0.0], [0.0, 0.0, 27.75289]], "positions": [[-3.388765, 11.73903, 13.744168], [-1.694382, 10.108609, 12.506324], [-1.694382, 10.108609, 9.995334], [-3.95356, 9.456441, 8.314898], [-3.388765, 11.73903, 7.0], [0.564795, 10.760777, 13.744168], [2.259178, 9.130356, 12.506324], [2.259178, 9.130356, 9.995334], [0.0, 8.478189, 8.314898], [0.564795, 10.760777, 7.0], [4.518355, 9.782525, 13.744168], [6.212738, 8.152104, 12.506324], [6.212738, 8.152104, 9.995334], [3.953561, 7.499936, 8.314898], [4.518355, 9.782525, 7.0], [8.471916, 8.804272, 13.744168], [10.166299, 7.173851, 12.506324], [10.166299, 7.173851, 9.995334], [7.907121, 6.521684, 8.314898], [8.471916, 8.804272, 7.0], [-2.259177, 7.82602, 13.744168], [-0.564794, 6.195599, 12.506324], [-0.564794, 6.195599, 9.995334], [-2.823972, 5.543431, 8.314898], [-2.259177, 7.82602, 7.0], [1.694383, 6.847767, 13.744168], [3.388767, 5.217346, 12.506324], [3.388767, 5.217346, 9.995334], [1.129589, 4.565179, 8.314898], [1.694383, 6.847767, 7.0], [5.647944, 5.869515, 13.744168], [7.342327, 4.239094, 12.506324], [7.342327, 4.239094, 9.995334], [5.083149, 3.586926, 8.314898], [5.647944, 5.869515, 7.0], [9.601504, 4.891262, 13.744168], [11.295887, 3.260841, 12.506324], [11.295887, 3.260841, 9.995334], [9.036709, 2.608674, 8.314898], [9.601504, 4.891262, 7.0], [-1.129588, 3.91301, 13.744168], [0.564795, 2.282589, 12.506324], [0.564795, 2.282589, 9.995334], [12.990269, 1.630421, 8.314898], [-1.129588, 3.91301, 7.0], [2.823972, 2.934757, 13.744168], [4.518355, 1.304336, 12.506324], [4.518355, 1.304336, 9.995334], [2.259177, 0.652169, 8.314898], [2.823972, 2.934757, 7.0], [6.777532, 1.956505, 13.744168], [8.471915, 0.326084, 12.506324], [8.471915, 0.326084, 9.995334], [-1.129588, 12.391198, 8.314898], [6.777532, 1.956505, 7.0], [10.731092, 0.978252, 13.744168], [5.08315, 12.065114, 12.506324], [5.08315, 12.065114, 9.995334], [2.823972, 11.412946, 8.314898], [10.731092, 0.978252, 7.0], [0.0, 0.0, 13.744168], [-5.647942, 11.086861, 12.506324], [-5.647942, 11.086861, 9.995334], [6.777532, 10.434694, 8.314898], [0.0, 0.0, 7.0], [5.204885, 8.648189, 20.75289], [3.981164, 10.767735, 18.924295], [2.757443, 8.648188, 17.173168], [8.876048, 6.528641, 20.75289], [7.652327, 8.648188, 18.924295], [6.428606, 6.528641, 17.173168], [-2.137442, 8.648189, 20.75289], [-3.361162, 10.767735, 18.924295], [-4.584883, 8.648188, 17.173168], [1.533721, 6.528641, 20.75289], [0.310001, 8.648188, 18.924295], [-0.91372, 6.528641, 17.173168], [5.204884, 4.409094, 20.75289], [3.981164, 6.528641, 18.924295], [2.757443, 4.409094, 17.173168], [8.876047, 2.289547, 20.75289], [7.652327, 4.409094, 18.924295], [6.428606, 2.289547, 17.173168], [12.54721, 0.17, 20.75289], [11.32349, 2.289547, 18.924295], [10.099769, 0.17, 17.173168], [-2.137442, 4.409094, 20.75289], [-3.361163, 6.528641, 18.924295], [10.099769, 4.409094, 17.173168], [1.533721, 2.289547, 20.75289], [0.31, 4.409094, 18.924295], [-0.913721, 2.289547, 17.173168], [5.204884, 0.17, 20.75289], [3.981163, 2.289547, 18.924295], [2.757442, 0.17, 17.173168], [1.533722, 10.767736, 20.75289], [7.652326, 0.17, 18.924295], [-0.91372, 10.767735, 17.173168], [-5.808605, 10.767736, 20.75289], [0.31, 0.17, 18.924295], [6.428606, 10.767735, 17.173168]]}, "relaxed": {"symbols": ["Se", "In", "Se", "In", "Se", "Se", "In", "Se", "In", "Se", "Se", "In", "Se", "In", "Se", "Se", "In", "Se", "In", "Se", "Se", "In", "Se", "In", "Se", "Se", "In", "Se", "In", "Se", "Se", "In", "Se", "In", "Se", "Se", "In", "Se", "In", "Se", "Se", "In", "Se", "In", "Se", "Se", "In", "Se", "In", "Se", "Se", "In", "Se", "In", "Se", "Se", "In", "Se", "In", "Se", "Se", "In", "Se", "In", "Se", "Br", "Bi", "Te", "Br", "Bi", "Te", "Br", "Bi", "Te", "Br", "Bi", "Te", "Br", "Bi", "Te", "Br", "Bi", "Te", "Br", "Bi", "Te", "Br", "Bi", "Te", "Br", "Bi", "Te", "Br", "Bi", "Te", "Br", "Bi", "Te", "Br", "Bi", "Te"], "cell": [[14.684653, 0.0, 0.0], [-7.342325, 12.717282, 0.0], [0.0, 0.0, 27.932597]], "positions": [[-3.369717, 11.727909, 13.744499], [-1.67465, 10.110671, 12.518526], [-1.686285, 10.110204, 10.007375], [-3.955012, 9.448362, 8.34952], [-3.400757, 11.725568, 7.046163], [0.597685, 10.768306, 13.71972], [2.275506, 9.112696, 12.522323], [2.263104, 9.12782, 10.010905], [-0.000665, 8.474254, 8.345464], [0.567078, 10.7465, 7.032135], [4.522608, 9.78353, 13.75065], [6.197891, 8.149256, 12.514221], [6.207377, 8.144462, 10.003307], [3.94606, 7.50618, 8.335945], [4.522919, 9.78878, 7.048921], [8.446993, 8.801261, 13.744923], [10.15744, 7.209281, 12.49923], [10.160602, 7.176881, 9.989228], [7.901415, 6.524112, 8.300374], [8.465371, 8.821662, 7.047944], [-2.272101, 7.841056, 13.740155], [-0.571009, 6.213495, 12.522777], [-0.567525, 6.199801, 10.01127], [-2.817875, 5.54361, 8.31738], [-2.257477, 7.830832, 7.041862], [1.691779, 6.835149, 13.749338], [3.358129, 5.195485, 12.50168], [3.385371, 5.209099, 9.991432], [1.136404, 4.569425, 8.342935], [1.690733, 6.850139, 7.042847], [5.62796, 5.840987, 13.688755], [7.327296, 4.238482, 12.447071], [7.339324, 4.23534, 9.938905], [5.082969, 3.586624, 8.289459], [5.633165, 5.882872, 7.018094], [9.576579, 4.908233, 13.663406], [11.304828, 3.288971, 12.477549], [11.292023, 3.271161, 9.96839], [9.039354, 2.609825, 8.269185], [9.608534, 4.905309, 7.006556], [-1.141242, 3.933188, 13.733966], [0.551593, 2.279966, 12.531847], [0.562362, 2.284527, 10.019966], [12.999457, 1.63597, 8.337782], [-1.113767, 3.914565, 7.038903], [2.830037, 2.904688, 13.723375], [4.514192, 1.278124, 12.49034], [4.52655, 1.299377, 9.980618], [2.263021, 0.648037, 8.353557], [2.8121, 2.924584, 7.037555], [6.797177, 1.944476, 13.652671], [8.505176, 0.313898, 12.467747], [8.480736, 0.32907, 9.959034], [-1.130113, 12.382084, 8.308473], [6.771876, 1.94427, 7.000362], [10.747462, 1.009011, 13.691511], [5.104713, 12.062599, 12.527648], [5.084605, 12.0689, 10.016058], [2.821557, 11.415445, 8.324733], [10.753151, 0.973138, 7.021656], [0.004292, 0.006567, 13.773374], [-5.649241, 11.09044, 12.547578], [-5.646255, 11.086439, 10.03483], [6.773315, 10.438322, 8.364163], [0.006923, -0.00423, 7.060772], [5.218361, 8.643847, 20.878166], [3.983863, 10.7469, 19.02362], [2.769576, 8.652354, 17.215926], [8.926578, 6.566764, 20.906784], [7.673676, 8.66019, 19.04959], [6.474712, 6.522452, 17.304646], [-2.109169, 8.663465, 20.851591], [-3.36848, 10.780187, 19.029118], [-4.571495, 8.648105, 17.259199], [1.516111, 6.538092, 20.832541], [0.307289, 8.644559, 18.96946], [-0.920371, 6.510952, 17.209185], [5.167562, 4.442273, 20.904563], [3.981833, 6.542744, 19.016704], [2.772676, 4.41945, 17.25128], [8.880649, 2.261566, 20.928478], [7.659631, 4.418103, 19.121305], [6.426619, 2.315595, 17.347972], [12.550929, 0.118783, 20.899026], [11.32751, 2.26482, 19.08055], [10.070123, 0.16372, 17.303805], [-2.113052, 4.411479, 20.874844], [-3.339338, 6.532187, 19.028609], [10.092128, 4.376273, 17.329922], [1.487105, 2.303645, 20.883122], [0.303512, 4.407839, 18.994854], [-0.939598, 2.260233, 17.260975], [5.165234, 0.176107, 20.90187], [3.95545, 2.306352, 19.066618], [2.746138, 0.197415, 17.267332], [1.531029, 10.714444, 20.863658], [7.635242, 0.158421, 19.080313], [-0.937306, 10.801499, 17.250859], [-5.799305, 10.784954, 20.897878], [0.301757, 0.163524, 19.037803], [6.439095, 10.757733, 17.253757]]}}, "notes_on_the_results": {"warnings": ["One barrier is too near zero for this method to settle the type of alignment."]}, "run_times": ["HSE06 bands of a free sheet in our DFT code, on 12×12 k-points (3 atoms): 24 s on 16 vCPUs (Intel Xeon).", "HSE06 bands of a free sheet with spin–orbit coupling in our DFT code, on 12×12 k-points (3 atoms): 322 s on 16 vCPUs (AMD EPYC).", "r²SCAN bands of a free sheet with spin–orbit coupling in our DFT code, on 24×24 k-points (3 atoms): 55 s on 16 vCPUs (Intel Xeon).", "relaxation in r²SCAN+rVV10, in our DFT code (101 atoms): 89 s on 16 vCPUs (AMD EPYC).", "single point in r²SCAN+rVV10, in our DFT code, 3 runs (36 to 101 atoms): 50 to 58 s each on 16 vCPUs (AMD EPYC, Intel Xeon)."]}